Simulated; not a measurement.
{"formula": "Rb3GaP2", "space_group": "Ibam", "property": "band gap", "method": {"name": "HSE06, without phonons or spin–orbit coupling, but for the values that name the coupling", "program": "dft", "known_error": "In our tests on 150 semiconductors to which it gave 1 to 4 eV, HSE06 missed the measured gap by 0.3 eV on average, and was up to about 1 eV too narrow in ionic ones."}, "notes": ["Coordinates of k are in the reciprocal axes of the conventional cell."], "values": {"band_gap_eV": 1.29, "gap_type": "direct", "valence_top_at": "Γ", "conduction_bottom_at": "Γ", "least_direct_gap_eV": 1.29, "band_gap_with_spin_orbit_eV": 1.28}, "structure": {"cell": {"a": 7.911, "b": 14.377, "c": 6.625}, "sites": [["Rb", "4a", 0, 0, 0.25], ["Rb", "8j", 0.2115, 0.323, 0], ["Ga", "4b", 0.5, 0, 0.25], ["P", "8j", 0.1685, 0.5864, 0]], "relaxed_in": "r²SCAN+rVV10", "starting_structure": "a calculated one from the Alexandria database"}, "ground_state": {"method": "r²SCAN+rVV10", "program": "dft", "energy_above_hull_meV_per_atom": 45, "band_gap_eV": 0.87, "magnetic_order": "none"}, "notes_on_the_results": {"notes": ["The valence bands are as high at a point near k = (0, 0.34, 0), to within 0.01 eV.", "The gap with spin–orbit coupling is HSE06's, less the 0.01 eV that the coupling takes from the gap in r²SCAN on this structure.", "The remaining notes are on the crystal's structure and ground state.", "The crystal lies 45 meV per atom above another structure of this formula, one from the Materials Project in space group Pbca."]}, "run_times": {"this_property": ["HSE06 single point with band energies (12 atoms, 48 k-points, bands at 5 k-points): 12 s on 16 vCPUs (AMD EPYC).", "r²SCAN single point, 2 runs (12 atoms): 5 s (32 k-points) and 7 s (120 k-points) on 4 vCPUs (AMD EPYC).", "r²SCAN single point with band energies (12 atoms, 72 k-points, bands at 80 k-points): 6 s on 16 vCPUs (AMD EPYC).", "r²SCAN single point with band energies, 2 runs (12 atoms, 72 k-points): 6 s (bands at 7 k-points) and 8 s (bands at 16 k-points) on 4 vCPUs (AMD EPYC).", "r²SCAN+SOC single point with band energies (12 atoms, 48 k-points, with a search for the band edges over many further k-points): 8 s on 16 vCPUs (AMD EPYC).", "Together these used 8.7 vCPU-minutes.", "Of these, the runs added for a study of the band edges with spin–orbit coupling (methods run: r²SCAN, r²SCAN+SOC) used 5.5 vCPU-minutes.", "A calculation may also rest on runs that weren't added for it."]}}